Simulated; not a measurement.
{"formula": "Ni3Ga4", "space_group": "Ia-3d", "property": "core-level shift in X-ray photoemission", "of": {"line": "Ni 2p", "reference": "NiAl, in space group 221"}, "method": {"name": "r²SCAN without spin–orbit coupling, with a core electron lifted to the Fermi level on one atom in a supercell of 56 atoms, and the valence electrons relaxed (ΔSCF). Our own script subtracts the reference crystal's result", "program": "VASP 6.6.1", "known_error": "In our tests on 43 lines of metals it missed the measured shifts by 0.3 eV on average, and Pd's and Pt's in intermetallics were about 0.6 too high."}, "notes": ["A positive shift is a higher binding energy than the reference's. The initial-state part is from the level's depth in the ground state, and the screening part is positive where the hole is screened less well than in the reference. Satellites, vibrations and surfaces are left out.", "The level's depth is from the crystal's own cell, and the screening part from two runs of the supercell with the same settings, with the hole and without. There the hole's atom is a species of its own, and the others may have softer PAW files.", "The reference was calculated at its measured structure."], "values": {"binding_energy_from_the_fermi_level_eV": 852.79, "binding_energy_shift_eV": -0.01, "initial_state_part_eV": 0.06, "screening_part_eV": -0.07, "counted_from": "the Fermi level", "reference_counted_from": "the Fermi level"}, "structure": {"cell": {"a": 11.339}, "sites": [["Ni", "48g", 0.125, 0.3675, 0.8825], ["Ga", "16a", 0, 0, 0], ["Ga", "48f", 0.0119, 0, 0.25]], "relaxed_in": "r²SCAN", "starting_structure": "a measured one from the Crystallography Open Database"}, "ground_state": {"method": "r²SCAN", "program": "our DFT code", "energy_above_hull_meV_per_atom": 13, "magnetic_order": "none"}, "run_times": {"this_property": ["VASP, r²SCAN ground state with its core levels, 2 runs: 33 s (2 atoms, 8,788 k-points) and 94 min (56 atoms, 5×5×5 k-mesh) on 16 vCPUs.", "VASP, r²SCAN ΔSCF core-level binding energy from a ground state and a core-hole run, 2 runs: 3.7 min (32 atoms, 4×4×4 k-mesh) and 20 min (56 atoms, 32 k-points) on 16 vCPUs (AMD EPYC).", "Together these used 31 vCPU-hours.", "Its runs, timed or not, include those on its reference."]}}